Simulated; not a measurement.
{"formula": "KAgCo2Cl6", "space_group": "C2/c", "property": "band gap", "method": {"name": "HSE06, without phonons or spin–orbit coupling", "program": "dft", "known_error": "In our tests on 44 magnetic insulators of 3d metals, HSE06 missed the measured gap, mostly an edge of absorption, by 0.7 eV on average, and was usually too wide."}, "notes": ["HSE06's band edges were sought on its k-mesh, at points where the ground state's bands lie at or near their edges, and where its own levels pointed to a narrower gap. So a place that symmetry doesn't fix is usually taken from those bands, and is only rough.", "Excitations within a partly filled d shell can absorb light far below this gap.", "Coordinates of k are in the reciprocal axes of the conventional cell.", "The remaining notes are on the crystal's structure and ground state.", "r²SCAN+U+rVV10 can choose the wrong magnetic order, or give one to a crystal that really has none."], "structure": {"cell": {"a": 13.126, "b": 11.291, "c": 6.993, "beta": 106.27}, "sites": [["K", "4e", 0, 0.1866, 0.25], ["Ag", "4e", 0, 0.603, 0.25], ["Co", "8f", 0.2138, 0.0933, 0.7552], ["Cl", "8f", 0.1089, 0.4109, 0.1384], ["Cl", "8f", 0.1341, 0.0389, 0.0009], ["Cl", "8f", 0.1541, 0.2749, 0.6523]], "relaxed_in": "r²SCAN+U+rVV10 (U = 2.3 eV on Co)", "starting_structure": "a calculated one from the Alexandria database"}, "values": {"band_gap_eV": 3.64, "gap_type": "indirect", "valence_top_at": "near k = (0.22, 0, −0.13)", "conduction_bottom_at": "zone-boundary point k = (1, 0, 0)", "least_direct_gap_eV": 3.71, "least_direct_gap_at": "near k = (0.33, 0, −0.13)", "sizes_of_the_largest_moments_within_atomic_spheres_μB": {"Co": 2.58}}, "ground_state": {"method": "r²SCAN+U+rVV10", "program": "dft", "energy_above_hull_meV_per_atom": 42, "band_gap_eV": 2.36, "magnetic_order": "antiferromagnetic"}, "run_times": {"this_property": ["HSE06 single point with band energies (20 atoms, 18 k-points, bands at 6 k-points, spin-polarised): 2.6 min on 16 vCPUs (Intel Xeon)."]}}